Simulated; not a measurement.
{"title": "Selective deposition: a molecule's loss from a full layer of SiMe₂(C₂H₄CF₃)(NMe₂) [(dimethylamino)dimethyl(3,3,3-trifluoropropyl)silane] on amorphous HfO₂ with 6.7 OH per nm², by heat", "notation": "A star marks what is bound to the surface. Where an atom or a bond is called the face's, it may be the layer's.", "scope": "Only a few sorts of loss were searched, and “the by-product” is whatever leaves the layer. The molecule's going back as it came isn't among them. A step that takes a proton of the face's was tried only for a molecule with one nearby. No other isomer of what leaves was searched.", "series": [{"series": "Selective deposition: a molecule's loss from a layer of SiMe₂(C₂H₄CF₃)(NMe₂) [(dimethylamino)dimethyl(3,3,3-trifluoropropyl)silane] on each surface, by heat", "what_changes": "the surface"}, {"series": "Selective deposition: a molecule's loss from a layer of each inhibitor on amorphous HfO₂ with 6.7 OH per nm², by heat", "what_changes": "the inhibitor"}], "method": {"slab": "The slab was cut from a glass that the learned potential PET-MAD-S 1.6 quenched from the melt, and that r²SCAN+rVV10 relaxed to zero stress. Its lower part is held, and carries three split water molecules. That potential placed the water, and annealed the slab, and r²SCAN+rVV10 then chose among several forms. It carries a layer of SiC₅H₁₀F₃ from SiMe₂(C₂H₄CF₃)(NMe₂), held by Si–O bonds, in place of some of the face's H (SiMe₂(C₂H₄CF₃)(NMe₂) + H* → SiC₅H₁₀F₃* + C₂H₇N), with 2 in the cell, or 1.7 per nm². Learned potentials proposed that packing, and it's full by our own criterion. For each sort of loss up to three molecules were tried, from the half that the potential finds better held (or the nearest pairs, for a disulfide), and the easiest is given. A weaker one may go sooner, and the last ones later. For this record DFT relaxed all but the 49 held atoms of the slab's 141 (Hf₂₈Si₂C₁₀H₃₂O₆₃F₆), in a periodic cell of 11.05 by 10.82 Å at 92° (1.19 nm²) that is 32.5 Å high.", "dft": "Plane-wave PAW DFT, with a cutoff of 570 eV (around which the plane waves fade out), the Γ point alone, Gaussian smearing of 0.01 eV and a dipole correction. Each gas is one molecule in a box, at the same cutoff. Structures were converged on r²SCAN+rVV10's own forces, to 0.03 eV/Å unless a doubt says otherwise, by our optimiser, in which a learned potential only chooses the next point. Each energy is then a single point with a search for lower electronic states, magnetic ones included. The values in HSE06-D3(BJ), optB88-vdW, rev-vdW-DF2 and ωB97M-V are such single points on r²SCAN+rVV10's structures, and not those methods' own minima or saddles.", "search_for_reactions": "The sorts of reaction were chosen by rule, from the molecule's groups and the face's sites. Each was searched with the potential PET-MAD (PET-MAD-S 1.6, learned from r²SCAN without spin), with D3(BJ) added, from many conformers at a few sites of each kind, by climbing from half-made bonds and by driving them. DFT followed the likeliest paths of the likeliest sorts, going by their tops and by how firmly their products are held. A product is its own path's, and a lower one may lie at another site. A saddle has a negative curvature in DFT, and was followed down on both sides. No barrier was searched for between the layer and a path's own start. A lower path, or another reaction altogether, may exist.", "warnings": "The optimiser's points go through the program's interface for dynamics, which can warn of a trajectory's energy whenever the search jumps to an unrelated structure. A real change of electronic state at a given structure shows against its single point, and is then listed as a doubt.", "states": "All of these are r²SCAN+rVV10's, unless a key names another method. An atom's number is its place in the cell, and a bonded neighbour is any atom within about 1.3 times the sum of the covalent radii, which at a saddle can be a mere contact. Energies count from the surface before the step, with any arriving gas far away. An imaginary wavenumber is from DFT's curvature along a direction that the optimiser's model gave, so its size is a lower limit. A slab's gap and edges are those of the whole thin slab at its k-points, surface states and underside included, so they aren't the material's own. Where a molecule has no bound empty level, its LUMO is a state of its box. The dipole is the whole cell's, and is positive where its positive end is on top. Lists of vibrations hold the other atoms still, and so can give a smaller imaginary one. Positions are those of the molecule and the atoms that hold it, with the vacuum along +z."}, "known_errors": ["This method's transition states missed our check against measurements: r²SCAN+rVV10 put 18 of 19, mostly of small molecules on silicon and metals, lower against the gas than experiments do, and was off by 0.38 eV on average (76% of their mean size, or 3.7 decades in a rate at 250 °C), and rev-vdW-DF2 by 0.30 eV (59%). A second check judged r²SCAN+rVV10's mean errors by pass marks that we fixed beforehand. Its measurements are mostly of small molecules, and its desorptions mostly of weakly bound ones, near 200 K. The 55 free-energy barriers to desorption from metals were 22% off, mostly too high, which passes, but is no better than guessing one value for all (rev-vdW-DF2 was 30% off, mostly too low, and misses). Without Au and Ag r²SCAN+rVV10's error is 32%, which would miss. The 31 on bare oxides and graphite were 18% off, which passes (rev-vdW-DF2 was 29% off, and misses). The 20 prefactors of desorption were 1.5 decades off, mostly too high, which only just passes, but is no better than guessing one value for all. The 16 free-energy barriers to a first reaction on metals were 26% off, mostly too low, which misses (rev-vdW-DF2 was 26% off, mostly too low, and misses). The 14 free-energy barriers to a layer's decomposition on metals were 51% off, mostly too high, which misses, and is no better than guessing one value for all (rev-vdW-DF2 was 50% off, and misses). The worst was four times too high, in a perfect layer that left its fragments no free site, and 3 more layers gave no value. The 10 chances that a precursor reacts at a collision were 4.2 decades off, too high in 8, which misses, and is no better than guessing one value for all (rev-vdW-DF2 was 4.0 decades off, too high in 8, and misses). About half of those references are our estimates from the dose that saturates a face, whereas the calculation is for its best site. The 12 chances that H₂ or CH₄ reacts at a collision with a metal were 1.6 decades off, too high in 12, which passes (rev-vdW-DF2 was 1.0 decades off, too high in 10, and passes). The 43 full layers' densities were 27% off, which misses. On metals the outcome was right for 42 of 43 molecules that react on heating, and 18 of 27 that leave whole, which misses. Another 5 of its slowest cases hadn't ended. No rate was checked for a precursor of Mo, Ru or Hf, on a native oxide, or for any precursor on a layer.", "Outside the rates, energies are electronic ones, extrapolated to no smearing, with no zero-point, thermal or entropy terms and no spin–orbit coupling. They hold for this slab and coverage, and the slab's size wasn't varied for this case.", "The layer is one small, perfect patch, and its neighbours' rearranging adds noise to every energy. A molecule beside a gap, a step or an earlier loss may go much sooner. One that has made further bonds to the face or to its neighbours, which this layer leaves out, may go much later.", "These are calculated steps on ideal slabs, and no forecast of whether or where a film grows, even where the methods agree. A rule that we built on such steps called 22 of 50 published cases of selective deposition rightly (44%), where always saying “no selectivity” gets 25."], "doubts": ["This is one patch of 1.2 nm² of one glass, whose sites differ from each other and from other patches'."], "reactions": [{"sort": "leaving with a proton of the face's", "equation": "C₅H₁₀F₃OSi* + H* → C₅H₁₁F₃OSi", "reacting_bonds": {"where_the_path's_search_began": "with the proton of an OH bonded to two Hf, for the first molecule that was tried", "bonds_to_form": ["H95–O102"], "bonds_to_break": ["O94–H95"], "bonds_free_to_break_or_stay": ["O102–Hf55"]}, "outcome": "One saddle was found on the path.", "values": [{"quantity": "energy of the highest saddle, from the surface before it", "eV": {"r²SCAN+rVV10": 0.81, "HSE06-D3(BJ)": 0.78, "optB88-vdW": 0.76, "rev-vdW-DF2": 0.7, "ωB97M-V": 0.93}, "agreement": "The slab's 5 methods with dispersion agree on the sign, and span 0.23 eV, or 28% of r²SCAN+rVV10's value."}, {"quantity": "reaction energy with all the products on the surface, from the surface before it", "eV": {"r²SCAN+rVV10": 0.76, "HSE06-D3(BJ)": 0.71, "optB88-vdW": 0.7, "rev-vdW-DF2": 0.65, "ωB97M-V": 0.83}, "agreement": "The slab's 5 methods with dispersion agree on the sign, and span 0.18 eV, or 24% of r²SCAN+rVV10's value."}, {"quantity": "reaction energy with the by-product in the gas, from the surface before it", "eV": {"r²SCAN+rVV10": 2.44, "HSE06-D3(BJ)": 2.33, "optB88-vdW": 2.42, "rev-vdW-DF2": 2.02, "ωB97M-V": 2.57}, "agreement": "The slab's 5 methods with dispersion agree on the sign, and span 0.55 eV, or 23% of r²SCAN+rVV10's value."}, {"quantity": "desorption energy of the by-product, which includes the surface's relaxation afterwards, with no barrier searched for", "eV": {"r²SCAN+rVV10": 1.68, "HSE06-D3(BJ)": 1.62, "optB88-vdW": 1.73, "rev-vdW-DF2": 1.37, "ωB97M-V": 1.74}, "agreement": "The slab's 5 methods with dispersion agree on the sign, and span 0.37 eV, or 22% of r²SCAN+rVV10's value."}], "states": [{"state": "the path's start", "is": "a minimum", "energy_eV": 0.09, "lengths_Å": {"H95–O102": 2.36, "O94–H95": 0.96, "O102–Hf55": 2.03}, "other_bonds_since_the_reactants": "Hf73–F132 formed"}, {"state": "the saddle", "is": "a saddle", "energy_eV": 0.81, "lengths_Å": {"H95–O102": 1.09, "O94–H95": 1.39, "O102–Hf55": 2.24}, "angles_deg": {"O94–H95–O102": 140, "Hf55–O102–H95": 77}, "imaginary_wavenumber_per_cm": 427, "bonded_neighbours_Å": {"Hf55": "O81 2.04, O70 2.04, O94 2.10, O96 2.18, O72 2.21, O102 2.24, O51 2.26, H95 2.27", "O94": "Hf84 2.01, Hf55 2.10", "H95": "O102 1.09, Hf55 2.27", "O102": "H95 1.09, Si104 1.66, Hf55 2.24"}, "bader_charges_e": {"Hf55": 2.7, "O94": -1.31, "H95": 0.66, "O102": -1.52}, "gap_eV": {"r²SCAN+rVV10": 4.32, "HSE06-D3(BJ)": 5.42}, "dipole_e_Å": 0.65}, {"state": "the path's end", "is": "a minimum", "energy_eV": 0.76, "lengths_Å": {"H95–O102": 0.98, "O94–H95": 1.92, "O102–Hf55": 2.31}, "bonded_neighbours_Å": {"Hf55": "O94 2.02, O81 2.04, O70 2.05, O96 2.17, O72 2.23, O51 2.31, O102 2.31", "O94": "Hf84 1.99, Hf55 2.02", "H95": "O102 0.98", "O102": "H95 0.98, Si104 1.69, Hf55 2.31"}, "bader_charges_e": {"Hf55": 2.69, "O94": -1.3, "H95": 0.65, "O102": -1.48}, "gap_eV": {"r²SCAN+rVV10": 4.32, "HSE06-D3(BJ)": 5.27}, "dipole_e_Å": 0.78}, {"state": "the surface after the step", "is": "a minimum", "bonded_neighbours_Å": {"Hf55": "O94 1.96, O81 1.99, O70 2.04, O96 2.17, O72 2.21, O51 2.26", "O94": "Hf55 1.96, Hf84 2.03"}, "bader_charges_e": {"Hf55": 2.65, "O94": -1.29}, "gap_eV": {"r²SCAN+rVV10": 4.32, "HSE06-D3(BJ)": 5.41}, "band_edges_from_the_vacuum_eV": {"r²SCAN+rVV10": {"highest_filled": -6.02, "lowest_empty": -1.7}, "HSE06-D3(BJ)": {"highest_filled": -6.71, "lowest_empty": -1.29}}, "dipole_e_Å": 0.27}, {"state": "the leaving gas", "is": "a molecule of SiC₅H₁₁OF₃", "lengths_Å": {"H95–O102": 0.96}, "bonded_neighbours_Å": {"H95": "O102 0.96", "O102": "H95 0.96, Si104 1.66"}, "bader_charges_e": {"H95": 0.59, "O102": -1.43}, "homo_lumo_gap_eV": {"r²SCAN+rVV10": 6.68, "HSE06-D3(BJ)": 7.08}}], "vibrations_at_its_top": {"method": "r²SCAN+rVV10, harmonic, with imaginary wavenumbers written as negative", "moving_atoms": "C5H12F3O2Si", "zero_point_energy_less_the_reactants_eV": -0.09, "wavenumbers_per_cm": [3664, 3111, 3098, 3095, 3094, 3088, 3047, 3037, 3016, 3013, 2999, 2008, 1477, 1464, 1455, 1450, 1445, 1441, 1370, 1336, 1279, 1272, 1252, 1225, 1216, 1104, 1048, 1042, 1030, 962, 911, 856, 842, 838, 799, 753, 746, 729, 715, 686, 672, 644, 608, 549, 544, 531, 473, 410, 390, 372, 364, 304, 235, 231, 216, 207, 183, 178, 162, 147, 125, 101, 90, 77, 52, 48, 45, 32, -393]}, "positions_Å": {"the saddle": "Hf55 4.15 4.65 16.60; Hf84 2.01 6.78 15.43; O94 3.07 6.38 17.09; H95 3.98 6.30 18.14; O102 4.83 5.70 18.46; Si104 5.84 5.59 19.77; C105 5.01 4.52 21.04; H106 4.09 4.98 21.39; H107 5.66 4.35 21.91; H108 4.75 3.54 20.63; C109 6.24 7.27 20.44; H110 6.69 7.91 19.68; H111 5.34 7.76 20.81; H112 6.94 7.19 21.28; F113 10.15 3.78 19.51; C114 9.87 4.79 18.65; F115 10.98 5.54 18.56; F116 9.68 4.20 17.44; C117 8.67 5.59 19.09; C118 7.40 4.73 19.12; H119 8.92 6.00 20.07; H120 8.57 6.43 18.40; H121 7.21 4.38 18.10; H122 7.59 3.84 19.73", "the surface after the step": "O51 3.86 2.84 15.17; Hf55 4.11 4.68 16.47; O70 5.95 5.36 15.90; O72 5.15 3.01 17.48; O81 3.24 5.18 14.75; Hf84 2.01 6.79 15.45; O94 3.17 6.31 17.04; O96 2.40 3.52 17.15"}}], "rates": {"about": "Rates are by transition-state theory, from each named method's energies on r²SCAN+rVV10's structures, with a value for each temperature. The spread is the range of the methods' logarithms. rev-vdW-DF2 and optB88-vdW are close kin, so their agreement shows little. Gases are ideal, with their translation, rigid rotation, symmetry number and spin. Calculated vibrations are r²SCAN+rVV10's harmonic ones, of the whole molecule and of the surface's light atoms that it engages. A small imaginary one counts as real, and any under 50 cm⁻¹ is raised to that. Every site is taken to cover 0.2 nm², to match the calculated one, to ignore its neighbours and to trap each molecule that strikes it while it's empty. Desorption follows from that by detailed balance. “At once” marks a constant over kT/h, about 10¹³ s⁻¹, where this theory fails and no spread is given. A reaction's rate is how fast an unreacted site is converted for good, if that were its only reaction. A layer's group that leaves as a molecule counts as lost only once it's in the gas. Tunnelling, other conformers and a weakly bound molecule's free gliding are left out, so the spread isn't the whole error. These are single steps on an ideal face, and not rates of growth.", "celsius": [150, 250, 350, 450], "reactions": [{"equation": "C₅H₁₀F₃OSi* + H* → C₅H₁₁F₃OSi", "vibrations": "calculated", "over_its_transition_state": {"log10_prefactor_per_second_at_250_C": 12.8, "arrhenius_activation_energy_eV_at_250_C": {"r²SCAN+rVV10": 0.73, "rev-vdW-DF2": 0.61, "optB88-vdW": 0.67, "HSE06-D3(BJ)": 0.69, "ωB97M-V": 0.85}, "log10_rate_constant_per_second": {"r²SCAN+rVV10": [4.1, 5.8, 6.9, 7.7], "rev-vdW-DF2": [5.5, 6.9, 7.8, 8.5], "optB88-vdW": [4.8, 6.3, 7.3, 8.1], "HSE06-D3(BJ)": [4.5, 6.1, 7.2, 7.9], "ωB97M-V": [2.7, 4.6, 5.9, 6.9], "spread": [2.8, 2.3, 1.9, 1.6]}}, "log10_reverse_rate_constant_per_second": {"r²SCAN+rVV10": ["at once", "at once", "at once", "at once"], "rev-vdW-DF2": ["at once", "at once", "at once", "at once"], "optB88-vdW": ["at once", "at once", "at once", 13.1], "HSE06-D3(BJ)": ["at once", "at once", "at once", 13.1], "ωB97M-V": [12.8, 12.8, 12.8, 12.8]}, "desorption_of_its_by_product": {"log10_prefactor_per_second_at_250_C": 19.5, "arrhenius_activation_energy_eV_at_250_C": {"r²SCAN+rVV10": 1.57, "rev-vdW-DF2": 1.26, "optB88-vdW": 1.62, "HSE06-D3(BJ)": 1.51, "ωB97M-V": 1.63}, "log10_rate_constant_per_second": {"r²SCAN+rVV10": [0.8, 4.4, 6.8, 8.5], "rev-vdW-DF2": [4.5, 7.4, 9.3, 10.7], "optB88-vdW": [0.2, 3.9, 6.4, 8.2], "HSE06-D3(BJ)": [1.5, 4.9, 7.3, 8.9], "ωB97M-V": [0.0, 3.8, 6.3, 8.1], "spread": [4.5, 3.6, 3.0, 2.6]}}, "log10_rate_per_site_per_second": {"r²SCAN+rVV10": [-8.5, -3.1, 0.5, 3.0], "rev-vdW-DF2": [-3.5, 0.9, 3.8, 5.9], "optB88-vdW": [-8.3, -3.0, 0.6, 3.1], "HSE06-D3(BJ)": [-7.2, -2.1, 1.3, 3.8], "ωB97M-V": [-10.1, -4.4, -0.6, 2.1], "spread": [6.6, 5.3, 4.4, 3.8]}}]}, "run_times": ["r²SCAN+rVV10 relaxation, with the learned potential PET-MAD choosing the steps, 2 runs (120 to 141 atoms): 109 to 161 s each on 16 vCPUs (Intel Xeon).", "r²SCAN+rVV10 single point, with a search for lower electronic states, 6 runs (120 to 141 atoms): 134 to 333 s each on 16 vCPUs (AMD EPYC, Intel Xeon).", "search for the step's paths with the learned potential PET-MAD and D3(BJ) (141 atoms): 2,249 s on 32 vCPUs (AMD EPYC).", "r²SCAN+rVV10 search for saddles and their ends in the DFT code, with the learned potential PET-MAD choosing the steps (141 atoms): 1,606 s on 16 vCPUs (Intel Xeon).", "r²SCAN+rVV10 relaxation of a molecule in the DFT code, with the learned potential PET-MAD choosing the steps (21 atoms): 97 s on 8 vCPUs (Intel Xeon).", "r²SCAN+rVV10 single point of a molecule in the DFT code, with a search for lower electronic states (21 atoms): 119 s on 8 vCPUs (Intel Xeon).", "rev-vdW-DF2 single point of a molecule in the DFT code, with a search for lower electronic states (21 atoms): 62 s on 8 vCPUs (Intel Xeon).", "optB88-vdW single point of a molecule in the DFT code, with a search for lower electronic states (21 atoms): 61 s on 8 vCPUs (Intel Xeon).", "HSE06-D3(BJ) single point of a molecule in the DFT code, with a search for lower electronic states (21 atoms): 34 s on 16 vCPUs (AMD EPYC).", "ωB97M-V single point of a molecule in the DFT code, with a search for lower electronic states (21 atoms): 198 s on 16 vCPUs (Intel Xeon).", "rev-vdW-DF2 single point, with a search for lower electronic states (141 atoms): 126 s on 16 vCPUs (Intel Xeon).", "optB88-vdW single point, with a search for lower electronic states (141 atoms): 200 s on 16 vCPUs (AMD EPYC).", "HSE06-D3(BJ) single point, with a search for lower electronic states (141 atoms): 1,736 s on 16 vCPUs (Intel Xeon).", "ωB97M-V single point, with a search for lower electronic states (141 atoms): 2,476 s on 16 vCPUs (Intel Xeon).", "rev-vdW-DF2 single points on 3 structures in the DFT code, with a search for lower electronic states (141 atoms): 208 s on 16 vCPUs (AMD EPYC).", "optB88-vdW single points on 3 structures in the DFT code, with a search for lower electronic states (141 atoms): 483 s on 16 vCPUs (Intel Xeon).", "HSE06-D3(BJ) single points on 3 structures in the DFT code, with a search for lower electronic states (141 atoms): 3,333 s on 16 vCPUs (Intel Xeon).", "ωB97M-V single points on 3 structures in the DFT code, with a search for lower electronic states (141 atoms): 6,030 s on 16 vCPUs (AMD EPYC).", "r²SCAN+rVV10 force constants by finite differences in the DFT code, 11 runs (120 to 141 atoms): 444 to 3,840 s each on 16 vCPUs (Intel Xeon).", "r²SCAN+rVV10 force constants by finite differences in the DFT code (21 atoms): 1,566 s on 8 vCPUs (Intel Xeon)."]}